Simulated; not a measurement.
{"formula": "GdIr4B4", "space_group": "P4_2/n", "property": "Mössbauer parameters", "of": {"nucleus": "155Gd"}, "method": {"name": "r²SCAN", "program": "dft", "known_error": "In our tests its isomer shifts missed 17 measured ones by 0.02 mm/s on average, of a range of 0.7."}, "notes": ["The parameters are for atoms at rest. Velocities are for the γ ray of 86.5 keV. The coupling is eQVzz, for the ground level's tabulated quadrupole moment Q of +1270 mb (Stone, IAEA, INDC(NDS)-0833, 2021).", "The isomer shift is against a source in SmPd₃, from the density at the nucleus by a straight line that is fitted to the measured shifts of 17 sites. Thirteen of those sites are in closely related silicides, and none is in an oxide. In our tests on three metals, Vzz was 0.4 to 1.6 times the measured one.", "Spin–orbit coupling is left out, which can move the gradients at and beside Gd and Ir. In our tests it moved some heavy elements' by next to nothing, and Bi's in Bi₂Se₃ by over half.", "The gradients are those of the magnetic state, whose order, uneven filling of the orbitals or slight distortion can give a site a gradient or an asymmetry that the structure's symmetry forbids.", "The remaining notes are on the crystal's structure and ground state.", "r²SCAN can choose the wrong magnetic order in a metal."], "caution": "The crystal's structure or ground state is in some doubt; see the notes after the results.", "structure": {"origin_choice": 2, "cell": {"a": 7.621, "c": 3.961}, "sites": [["Gd", "2a", 0.25, 0.25, 0.25], ["Ir", "8g", 0.0898, 0.6407, 0.1391], ["B", "8g", 0.0276, 0.9073, 0.1406]], "relaxed_in": "r²SCAN", "starting_structure": "a calculated one from the Materials Project"}, "values": {"sites": {"Gd": {"isomer_shift_mm_per_s": 0.62, "quadrupole_coupling_mm_per_s": 5.72, "Vzz_1e21_V_per_m2": 13.0, "asymmetry": 0, "Vzz_axis": "along c"}}}, "ground_state": {"method": "r²SCAN", "program": "dft", "energy_above_hull_meV_per_atom": 0, "magnetic_order": "antiferromagnetic", "kind_of_order_is_decided_in_this_method": false}, "notes_on_the_results": {"notes": ["No hyperfine field is given, since in our tests at Eu and Gd its contact part was 3 to 8 times the whole measured field.", "The remaining notes are on the crystal's structure and ground state.", "The magnetic order is undecided, since the lowest states are too close to rank with confidence."]}, "run_times": {"this_property": ["r²SCAN single point with electric field gradients, 2 runs (36 atoms, spin-polarised): 92 s (108 k-points) and 2.3 min (256 k-points) on 16 vCPUs (AMD EPYC)."]}}